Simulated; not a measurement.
{"formula": "RbPbYCl6", "space_group": "P-31c", "property": "orbital make-up of the electronic states", "method": {"name": "r²SCAN+rVV10, with Löwdin's projections of the states", "program": "our DFT code", "known_error": "In our tests on 61 crystals, our DFT code and VASP agreed within 0.05 eV on a centre and 1 point on a share nine times in ten, but another choice of orbitals often changes a share by 10 to 60% of itself, and typically moves a centre by 0.1 eV, or by 0.3 for an early metal's d and 0.7 for a metal's p."}, "notes": ["Our DFT code projects the states on free atoms' orbitals, made orthogonal by Löwdin's method, and our own script averages over energy, so counts and shares are approximate.", "A shell's centre is the mean energy of the middle 80% of its filled states, over all its element's atoms, and its marks are the means around their 10% and 90% points. Its count includes its share of the bonds, so a formally empty shell has one too.", "Energies are from the valence-band top, and states are counted down to −17 eV. A shell may have gaps between its marks, so its centre is a mean and needn't be a level. Weight in a distant band can pull a mark far out, and the centre too.", "The shares of the highest filled and the lowest empty state are means over any states that are degenerate with them. Those within 0.3 eV can differ, since a flatter band nearby can outweigh that state.", "The rest of the states lies in shells that aren't named, such as most elements' outer s, or in no orbital, as between the atoms. Most metals' empty p shells aren't projected on, so their neighbours' counts and shares take in part of that weight.", "The d shell of Y is wide enough to take in part of the neighbours' states, so its weight in the filled states can be too high.", "These states are calculated without spin–orbit coupling, which would split Pb 6p and Rb 4p.", "The remaining notes are on the crystal's structure and ground state.", "The gap of a halide in r²SCAN+rVV10 is typically 25 to 35% too narrow, by our tests.", "With spin–orbit coupling a gap in r²SCAN+rVV10 is usually too narrow, so it needn't be nearer the real one than the gap without."], "structure": {"cell": {"a": 7.298, "c": 13.123}, "sites": [["Rb", "2b", 0, 0, 0], ["Pb", "2c", "1/3", "2/3", 0.25], ["Y", "2d", "2/3", "1/3", 0.25], ["Cl", "12i", 0.0251, 0.3849, 0.6338]], "relaxed_in": "r²SCAN+rVV10", "starting_structure": "a calculated one from the Alexandria database"}, "values": {"filled_shells": {"Rb 4p": {"electrons_per_atom": 6.0, "centre_eV": -8.61, "lower_mark_eV": -8.6, "upper_mark_eV": -8.6}, "Pb 6s": {"electrons_per_atom": 2.0, "centre_eV": -5.46, "lower_mark_eV": -7.1, "upper_mark_eV": 0.0}, "Pb 6p": {"electrons_per_atom": 1.2, "centre_eV": null, "lower_mark_eV": null, "upper_mark_eV": -1.7}, "Y 4d": {"electrons_per_atom": 1.6, "centre_eV": null, "lower_mark_eV": null, "upper_mark_eV": -1.2}, "Cl 3p": {"electrons_per_atom": 5.5, "centre_eV": -1.54, "lower_mark_eV": -2.5, "upper_mark_eV": -0.7}}, "shares_within_0.3_eV_of_the_valence_band_top_percent": {"Cl 3p": 76, "Pb 6s": 20, "Y 4d": 2, "the rest": 1}, "shares_within_0.3_eV_of_the_conduction_band_bottom_percent": {"Pb 6p": 49, "Y 4d": 32, "Cl 3p": 8, "the rest": 10}, "shares_of_the_highest_filled_state_percent": {"Cl 3p": 77, "Pb 6s": 20, "Y 4d": 2, "the rest": 1}, "shares_of_the_lowest_empty_state_percent": {"Pb 6p": 68, "Cl 3p": 12, "the rest": 20}}, "ground_state": {"method": "r²SCAN+rVV10", "program": "our DFT code", "energy_above_hull_meV_per_atom": 49, "magnetic_order": "none"}, "notes_on_the_results": {"notes": ["Part of Pb 6p lies far down, among the s bands, which pull its lower mark down to −13.7 eV, and can pull its centre too, which comes out at −4.02 eV, so neither is given as a value.", "Part of Y 4d lies far down, among the s bands, which pull its lower mark down to −13.7 eV, and can pull its centre too, which comes out at −3.59 eV, so neither is given as a value.", "The highest energy at which Rb 4p holds most of the states is −8.58 eV, and the next band begins 2.10 eV above that."]}, "run_times": {"this_property": ["Our DFT code, r²SCAN+rVV10 single point with density of states (18 atoms, 48 k-points, 405-point k-mesh for the density of states): 35 s on 16 vCPUs (Intel Xeon)."]}}